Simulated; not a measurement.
{"formula": "Mg5Ni3O8", "space_group": "R-3m", "property": "infrared spectrum", "method": {"name": "r²SCAN+U (U = 2.4 eV on Ni), from the harmonic vibrations at Γ and the Born charges, with those charges from Berry phases, and with the electronic permittivity in HSE06", "program": "dft", "known_error": "In our tests of r²SCAN on 200 measured infrared and Raman lines of 41 crystals, half of the frequencies were within 1.6% and nine in ten within 7%, soft ones worst, but no intensity was compared with a measurement; none of those tests was on a magnet."}, "notes": ["By symmetry, the optical modes are 3A1g + 4Eg, seen in Raman spectra alone; 8A2u + 11Eu, seen in infrared spectra alone; and 3A1u + A2g, seen in neither.", "Only a few kinds of bond are examined in naming a mode's motion, so it may also stretch others.", "The lines are at their harmonic, transverse frequencies. Stability away from Γ wasn't calculated. Intensities are areas, averaged over directions and for a mole of the formula as it's written. A relative one has the largest as 100, and is null where symmetry forbids the line. Brackets give the direction of the field that is absorbed. Only the main shares of the kinetic energy are given.", "The remaining notes are on the crystal's structure and ground state.", "In our tests on oxides of divalent Mn or Ni, the gap in r²SCAN with a U was mostly too narrow, by up to 1.8 eV.", "r²SCAN+U can choose the wrong magnetic order, or give one to a crystal that really has none."], "caution": "Some of these results are doubtful; see the notes after them.", "values": {"infrared_active_lines": 19, "strongest_line_cm-1": 406, "its_intensity_km_per_mol": 5783, "total_intensity_km_per_mol": 9287, "highest_polar_longitudinal_frequency_cm-1": 685, "lines": [{"frequency_cm-1": 196, "symmetry": "A1u", "relative_intensity": null, "raman_active": false, "kinetic_energy": "Ni 96%"}, {"frequency_cm-1": 205, "symmetry": "Eu (⊥ c)", "relative_intensity": 0, "raman_active": false, "kinetic_energy": "Ni 90%"}, {"frequency_cm-1": 212, "symmetry": "Eu (⊥ c)", "relative_intensity": 0, "raman_active": false, "kinetic_energy": "Ni 86%"}, {"frequency_cm-1": 232, "symmetry": "A2u (∥ c)", "relative_intensity": 0, "raman_active": false, "kinetic_energy": "Ni 60%, Mg 32%"}, {"frequency_cm-1": 241, "symmetry": "Eu (⊥ c)", "relative_intensity": 0, "raman_active": false, "kinetic_energy": "Ni 49%, Mg 45%"}, {"frequency_cm-1": 262, "symmetry": "Eu (⊥ c)", "relative_intensity": 0, "raman_active": false, "kinetic_energy": "Mg 89%"}, {"frequency_cm-1": 263, "symmetry": "A2u (∥ c)", "relative_intensity": 0, "raman_active": false, "kinetic_energy": "Mg 61%, Ni 31%"}, {"frequency_cm-1": 278, "symmetry": "A1u", "relative_intensity": null, "raman_active": false, "kinetic_energy": "Mg 88%"}, {"frequency_cm-1": 286, "symmetry": "Eu (⊥ c)", "relative_intensity": 0, "raman_active": false, "kinetic_energy": "Mg 90%"}, {"frequency_cm-1": 342, "symmetry": "A2u (∥ c)", "relative_intensity": 0, "raman_active": false, "kinetic_energy": "Mg 60%, Ni 35%"}, {"frequency_cm-1": 362, "symmetry": "A1g", "relative_intensity": null, "raman_active": true, "kinetic_energy": "O 100%", "motion": "stretches Ni–O and Mg–O"}, {"frequency_cm-1": 362, "symmetry": "Eg", "relative_intensity": null, "raman_active": true, "kinetic_energy": "O 100%", "motion": "stretches Ni–O and Mg–O"}, {"frequency_cm-1": 364, "symmetry": "Eg", "relative_intensity": null, "raman_active": true, "kinetic_energy": "O 100%", "motion": "stretches Mg–O"}, {"frequency_cm-1": 366, "symmetry": "A2g", "relative_intensity": null, "raman_active": false, "kinetic_energy": "O 100%", "motion": "stretches Ni–O and Mg–O"}, {"frequency_cm-1": 370, "symmetry": "Eg", "relative_intensity": null, "raman_active": true, "kinetic_energy": "O 100%", "motion": "stretches Ni–O and Mg–O"}, {"frequency_cm-1": 373, "symmetry": "Eu (⊥ c)", "relative_intensity": 3, "raman_active": false, "kinetic_energy": "Mg 81%"}, {"frequency_cm-1": 391, "symmetry": "A2u (∥ c)", "relative_intensity": 45, "raman_active": false, "kinetic_energy": "O 66%, Mg 22%", "motion": "stretches Mg–O and Ni–O"}, {"frequency_cm-1": 406, "symmetry": "Eu (⊥ c)", "relative_intensity": 100, "raman_active": false, "kinetic_energy": "O 61%, Mg 34%", "motion": "stretches Mg–O"}, {"frequency_cm-1": 445, "symmetry": "Eu (⊥ c)", "relative_intensity": 1, "raman_active": false, "kinetic_energy": "O 86%", "motion": "stretches Mg–O and Ni–O"}, {"frequency_cm-1": 448, "symmetry": "A2u (∥ c)", "relative_intensity": 1, "raman_active": false, "kinetic_energy": "O 81%, Mg 18%", "motion": "stretches Mg–O"}, {"frequency_cm-1": 450, "symmetry": "A2u (∥ c)", "relative_intensity": 8, "raman_active": false, "kinetic_energy": "Mg 82%"}, {"frequency_cm-1": 452, "symmetry": "A1u", "relative_intensity": null, "raman_active": false, "kinetic_energy": "O 85%", "motion": "stretches Mg–O and Ni–O"}, {"frequency_cm-1": 454, "symmetry": "Eu (⊥ c)", "relative_intensity": 0, "raman_active": false, "kinetic_energy": "O 83%, Mg 16%", "motion": "stretches Mg–O"}, {"frequency_cm-1": 486, "symmetry": "Eu (⊥ c)", "relative_intensity": 0, "raman_active": false, "kinetic_energy": "Mg 89%"}, {"frequency_cm-1": 494, "symmetry": "A2u (∥ c)", "relative_intensity": 0, "raman_active": false, "kinetic_energy": "Mg 79%, O 18%", "motion": "stretches Mg–O"}, {"frequency_cm-1": 531, "symmetry": "Eu (⊥ c)", "relative_intensity": 0, "raman_active": false, "kinetic_energy": "O 97%", "motion": "stretches Mg–O and Ni–O"}, {"frequency_cm-1": 539, "symmetry": "A2u (∥ c)", "relative_intensity": 0, "raman_active": false, "kinetic_energy": "O 81%, Mg 17%", "motion": "stretches Ni–O and Mg–O"}, {"frequency_cm-1": 561, "symmetry": "A1g", "relative_intensity": null, "raman_active": true, "kinetic_energy": "O 100%", "motion": "stretches Mg–O"}, {"frequency_cm-1": 577, "symmetry": "A1g", "relative_intensity": null, "raman_active": true, "kinetic_energy": "O 100%", "motion": "stretches Ni–O and Mg–O"}, {"frequency_cm-1": 579, "symmetry": "Eg", "relative_intensity": null, "raman_active": true, "kinetic_energy": "O 100%", "motion": "stretches Ni–O and Mg–O"}]}, "structure": {"cell": {"a": 5.943, "c": 14.478}, "sites": [["Mg", "3a", 0, 0, 0], ["Mg", "3b", 0, 0, 0.5], ["Mg", "9d", 0.5, 0, 0.5], ["Ni", "9e", 0.5, 0, 0], ["O", "6c", 0, 0, 0.2492], ["O", "18h", 0.1658, 0.8342, 0.0842]], "relaxed_in": "r²SCAN+U (U = 2.4 eV on Ni)", "starting_structure": "a calculated one from the Alexandria database"}, "ground_state": {"method": "r²SCAN+U", "program": "dft", "energy_above_hull_meV_per_atom": 8, "magnetic_order": "antiferromagnetic"}, "notes_on_the_results": {"notes": ["The field's k-mesh was a little too coarse. So HSE06's response is corrected by half of the change that PBEsol+U shows from that mesh to a converged one, since HSE06's electronic permittivity changed by about that share in our tests. Uncorrected, the mean electronic permittivity is 3.57. In our tests HSE06's electronic permittivity was 5% below the measured one in MnO, and 7 to 25% below PBEsol+U's in four oxides.", "The Born charges, as means over directions and each element's atoms, are 2.11 for Mg, 1.88 for Ni and −2.03 for O. A line's dipole needn't follow from the mean Born charges, since their principal values run from 1.67 to 2.40 for Mg."]}, "run_times": {"this_property": ["r²SCAN+U finite-difference Γ-point phonons with their ground state (32 atoms, 32 k-points, spin-polarised): 22 min on 16 vCPUs (AMD EPYC).", "r²SCAN+U single point with Berry-phase polarisation, 13 runs (32 atoms, 4×4×4 k-mesh, spin-polarised): 58 s to 2.7 min each on 16 vCPUs (AMD EPYC), summing to 26 min.", "HSE06 single point (32 atoms, 16 k-points, spin-polarised): 37 s on 16 vCPUs (AMD EPYC).", "HSE06 DFPT permittivity and Born charges with their ground state (32 atoms, 16 k-points, spin-polarised): 13 min on 32 vCPUs (AMD EPYC).", "PBEsol+U single point (32 atoms, 32 k-points, spin-polarised): 13 s on 4 vCPUs (AMD EPYC).", "PBEsol+U single point (32 atoms, 196 k-points, spin-polarised): 13 s on 16 vCPUs (AMD EPYC).", "PBEsol+U single point with band energies, 2 runs (32 atoms, 196 k-points, spin-polarised): 18 s (bands at 38 k-points) and 23 s (bands at 40 k-points) on 16 vCPUs (AMD EPYC).", "PBEsol+U DFPT permittivity and Born charges with their ground state, 2 runs (32 atoms, spin-polarised): 95 s (16 k-points) and 4.7 min (32 k-points, 144-point k-mesh for the field's response in a reduced basis) on 16 vCPUs (AMD EPYC).", "Together these used 22 vCPU-hours."]}}